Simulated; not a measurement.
{"formula": "Nb12WAl3", "space_group": "Pmmm", "property": "electric field gradients and quadrupole couplings", "method": {"name": "r²SCAN", "program": "dft", "known_error": "In our tests on 74 crystals, 83 quadrupole couplings of various elements lay typically 10% from the measured ones, and within 25% four times in five, though small ones can be far off."}, "notes": ["The gradients are for atoms at rest. Vzz is the tensor's principal value of largest size. A coupling is the size of eQVzz/h, for the isotope's tabulated quadrupole moment Q (Stone, IAEA, INDC(NDS)-0833, 2021). A site's number counts its element's sites in the structure's order.", "Spin–orbit coupling is left out, which can move the gradients at and beside W. In our tests it moved some heavy elements' by next to nothing, and Bi's in Bi₂Se₃ by over half.", "We haven't compared a gradient at W with measurement, so the known error doesn't cover it."], "caution": "Some of these results are doubtful; see the notes after them.", "values": {"sites": {"Nb1": {"Vzz_1e21_V_per_m2": 14.5, "asymmetry": 0.56, "isotope": "93Nb", "quadrupole_coupling_size_MHz": 112, "highest_NQR_line_MHz": 18.2}, "Nb2": {"Vzz_1e21_V_per_m2": 15.0, "asymmetry": 0.02, "isotope": "93Nb", "quadrupole_coupling_size_MHz": 116, "highest_NQR_line_MHz": 19.3}, "Nb3": {"Vzz_1e21_V_per_m2": 16.4, "asymmetry": 0.5, "isotope": "93Nb", "quadrupole_coupling_size_MHz": 127, "highest_NQR_line_MHz": 20.7}, "Nb4": {"Vzz_1e21_V_per_m2": 14.7, "asymmetry": 0.17, "isotope": "93Nb", "quadrupole_coupling_size_MHz": 114, "highest_NQR_line_MHz": 18.9}, "Nb5": {"Vzz_1e21_V_per_m2": 12.2, "asymmetry": 0.34, "isotope": "93Nb", "quadrupole_coupling_size_MHz": 94.1, "highest_NQR_line_MHz": 15.5}, "W": {"Vzz_1e21_V_per_m2": -3.17, "asymmetry": 0.87}, "Al1": {"Vzz_1e21_V_per_m2": -0.17, "asymmetry": 0.58, "Vzz_axis": "along c", "isotope": "27Al", "quadrupole_coupling_size_MHz": 0.62, "highest_NQR_line_MHz": 0.176}, "Al2": {"Vzz_1e21_V_per_m2": 0.15, "asymmetry": 0.51, "Vzz_axis": "along b", "isotope": "27Al", "quadrupole_coupling_size_MHz": 0.525, "highest_NQR_line_MHz": 0.151}}}, "structure": {"cell": {"a": 5.182, "b": 5.228, "c": 10.324}, "sites": [["Nb", "2i", 0.2547, 0, 0], ["Nb", "2j", 0.2575, 0, 0.5], ["Nb", "2r", 0, 0.5, 0.123], ["Nb", "2r", 0, 0.5, 0.3745], ["Nb", "4v", 0.5, 0.2547, 0.2492], ["W", "1f", 0.5, 0.5, 0], ["Al", "1h", 0.5, 0.5, 0.5], ["Al", "2q", 0, 0, 0.251]], "relaxed_in": "r²SCAN", "starting_structure": "a calculated one from the Alexandria database"}, "ground_state": {"method": "r²SCAN", "program": "dft", "energy_above_hull_meV_per_atom": 12, "magnetic_order": "none"}, "notes_on_the_results": {"notes": ["At Al1, a coarser mesh of k-points changes the gradient by 5%.", "By Löwdin's projections, Al1's p orbital along the axis of Vzz holds 0.82 electrons, and the two across it 0.81 each on average; Al2's p orbital along the axis of Vzz holds 0.82 electrons, and the two across it 0.83 each on average. These counts move charge from anions to cations, so they compare only between sites with like neighbours, and to about 0.03 electron. In our tests an imbalance of under 0.2 electron followed the gradient poorly.", "At Nb1, Nb2, Nb3, Nb4, Nb5 and W, a coarser mesh of k-points may change the gradient by up to a quarter, or by 0.04 × 10²¹ V/m² where it is small.", "Where the asymmetry is near 1, Vzz's sign and axis say little."]}, "run_times": {"this_property": ["r²SCAN single point with electric field gradients, 2 runs (16 atoms): 12 s (320 k-points) and 15 s (648 k-points) on 16 vCPUs (AMD EPYC).", "r²SCAN single point (16 atoms, 320 k-points): 13 s on 16 vCPUs (AMD EPYC).", "Together these used 11 vCPU-minutes."]}}